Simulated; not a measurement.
{"formula": "MnTiTeO6", "space_group": "P-31c", "property": "lattice thermal conductivity", "of": {"temperature_K": 600}, "method": {"name": "the phonons' Boltzmann equation with three-phonon, four-phonon and isotope scattering but none by spins, and wave-like tunnelling between branches, on forces from r²SCAN+U", "program": "The DFT code, phono3py 4.13 and FourPhonon 1.3, with our own scripts for the force constants", "known_error": "In our test of r²SCAN near 300 K on 7 crystals with such strongly damped phonons, it was typically a factor of 1.4 from the measured value, and mostly too low. None of those was a metal or a magnet, or held hydrogen."}, "notes": ["The crystal is taken as perfectly ordered, and any mixing of its elements on one kind of site, as in a solid solution, would usually lower the conductivity, and greatly if their masses differ widely.", "The conductivity is a mean over directions, for the perfect lattice as it is at 0 K, whether or not that survives to this temperature.", "The force constants were fitted to the forces in 78 randomly displaced supercells, with Born charges found by perturbation theory with PBEsol+U, on the crystal as relaxed in that, with a U of 3.9 eV on Mn.", "The forces are those of the antiferromagnetic state that was calculated, at 0 K. Heat that the spins carry is left out, and so is their scattering of phonons. That scattering would lower the lattice's part, above all where the spins are disordered. In our test at 300 K, MnF₂, MnO and MnTe, and NiO and Fe₂O₃ with a U, came out at 0.7 to 1.4 times their measured conductivities, but Cr₂O₃ at 3.4 times.", "The strongest bonds set the cubic forces' share, which says little of a loosely held atom.", "The carriers' medians are weighted by the heat that each mode carries, and that of the free path needn't be the product of the other two. These medians follow whichever modes still carry the heat, so more scattering can raise them.", "Branches are counted from the lowest at each wavevector.", "The phonons' mesh has 405 wavevectors, and a listed mode's share of the heat is that of all its equivalent wavevectors together. The modes nearest Γ also stand for the longer waves that the mesh misses, so their shares, and those of the lowest frequencies, depend on the mesh.", "Tunnelling between branches is in the conductivity, and is left out of the shares of the heat and of the medians.", "The heat capacity and the diffusivity too are the vibrations' alone.", "Wavevectors q are in the reciprocal axes of the conventional cell.", "The values leave out spin–orbit coupling.", "The remaining notes are on the crystal's structure and ground state.", "In our tests on oxides of divalent Mn or Ni, the gap in r²SCAN with a U was mostly too narrow, by up to 1.8 eV.", "r²SCAN+U can choose the wrong magnetic order, or give one to a crystal that really has none."], "caution": "Some of these results are doubtful; see the notes after them.", "structure": {"cell": {"a": 5.12, "c": 9.267}, "sites": [["Mn", "2b", 0, 0, 0], ["Ti", "2c", "1/3", "2/3", 0.25], ["Te", "2d", "2/3", "1/3", 0.25], ["O", "12i", 0.0064, 0.3643, 0.6366]], "relaxed_in": "r²SCAN+U (U = 1.7 eV on Mn and 1.4 eV on Ti)", "starting_structure": "a calculated one from the Alexandria database"}, "values": {"conductivity_W_per_m_K": 2.8, "conductivity_by_axis_W_per_m_K": {"a": 3.2, "b": 3.2, "c": 2.1}, "isotopically_pure_conductivity_W_per_m_K": 2.8, "conductivity_in_100_nm_grains_W_per_m_K": 2.4, "conductivity_by_axis_within_one_100_nm_grain_W_per_m_K": {"a": 2.8, "b": 2.8, "c": 1.8}, "frequency_below_which_heat_is_carried_in_100_nm_grains_cm-1": {"50%": 82, "90%": 311}, "percent_of_heat_by_the_lowest_three_branches_in_100_nm_grains": 58, "lattice_thermal_diffusivity_mm2_per_s": 0.87, "isochoric_heat_capacity_MJ_per_m3_K": 3.25, "heat_carriers": {"median_free_path_nm": 10, "median_speed_km_per_s": 3.2, "median_lifetime_ps": 3.3, "percent_of_heat_capacity_that_carries_half_the_heat": 0.82}, "frequency_below_which_heat_is_carried_cm-1": {"50%": 71, "90%": 252}, "percent_of_heat_by_frequency_cm-1": {"0 to 50": 17, "50 to 100": 51, "100 to 150": 16, "150 to 200": 4, "200 to 250": 2, "250 to 300": 2, "300 to 350": 3, "350 to 400": 1, "over 400": 4}, "percent_of_heat_by_branch": {"1": 15, "2": 23, "3": 25, "4": 6, "5": 8, "6": 1, "7 to 54": 21}, "modes_that_carry_the_most_heat": [{"branch": 3, "at": "q = (1/9, 0, 0)", "equivalent_wavevectors": 6, "frequency_cm-1": 61, "speed_km_per_s": 7.1, "lifetime_ps": 9.6, "percent_of_heat": 11.3}, {"branch": 3, "at": "q = (1/9, 0, 1/5)", "equivalent_wavevectors": 12, "frequency_cm-1": 67, "speed_km_per_s": 6.3, "lifetime_ps": 4.1, "percent_of_heat": 6.2}, {"branch": 2, "at": "q = (1/9, 0, 1/5)", "equivalent_wavevectors": 12, "frequency_cm-1": 37, "speed_km_per_s": 3.4, "lifetime_ps": 10, "percent_of_heat": 4.5}, {"branch": 3, "at": "q = (0, 0, 1/5)", "equivalent_wavevectors": 2, "frequency_cm-1": 38, "speed_km_per_s": 5.1, "lifetime_ps": 19, "percent_of_heat": 3.5}, {"branch": 2, "at": "q = (1/9, 0, 0)", "equivalent_wavevectors": 6, "frequency_cm-1": 30, "speed_km_per_s": 3.5, "lifetime_ps": 12, "percent_of_heat": 3.5}, {"branch": 2, "at": "q = (1/9, 0, 2/5)", "equivalent_wavevectors": 12, "frequency_cm-1": 56, "speed_km_per_s": 3.2, "lifetime_ps": 8.6, "percent_of_heat": 2.7}, {"branch": 1, "at": "q = (1/9, 0, 1/5)", "equivalent_wavevectors": 12, "frequency_cm-1": 37, "speed_km_per_s": 3.2, "lifetime_ps": 6.2, "percent_of_heat": 2.5}, {"branch": 2, "at": "q = (2/9, −1/9, 1/5)", "equivalent_wavevectors": 6, "frequency_cm-1": 55, "speed_km_per_s": 3.2, "lifetime_ps": 12, "percent_of_heat": 2.0}], "heat_capacity_weighted_anharmonic_linewidth_percent_of_frequency": 4.5, "cubic_forces_at_classical_thermal_displacements_percent_of_harmonic": 19, "four_phonon_percent_of_heat_carrying_phonons_scattering": 11, "tunnelling_percent_of_conductivity": 18}, "ground_state": {"method": "r²SCAN+U", "program": "dft", "energy_above_hull_meV_per_atom": 30, "magnetic_order": "antiferromagnetic"}, "notes_on_the_results": {"notes": ["The conductivity would be 11% higher without four-phonon scattering, and 1% higher in the relaxation-time approximation.", "Our own correction for the longest sound waves, which phono3py's mesh samples poorly, gives 12% of the conductivity.", "The grains' walls are taken to scatter every phonon. The conductivity in grains includes 0.52 W/(m K) of tunnelling, which was calculated again with the walls' scattering added to the modes' widths. The values by axis within one grain include tunnelling.", "Tunnelling isn't calculated again for the mean values without four-phonon scattering and with one isotope of each element, but is held at 0.52 W/(m K).", "By the fitted force constants, the lowest optical mode at Γ is 76 cm⁻¹, moving the atoms mostly perpendicular to c, with 49% of its kinetic energy on Te, 34% on O and 18% on Ti; and the lowest mode of the waves that double the cell, at A, is 50 cm⁻¹, moving the atoms mostly perpendicular to c, with 42% of its kinetic energy on Te, 30% on O, 15% on Ti and 13% on Mn. A mode can be low because its atoms are heavy, so these shares needn't show which atom is held most loosely.", "At 600 K its phonons are strongly damped. Heat then also shifts their frequencies, which is left out, and can change the value by a third or more.", "A separate calculation of its harmonic spectrum, by frozen waves, found no imaginary mode at its own wavevectors."]}, "run_times": {"this_property": ["Drawing of randomly displaced supercells: 2 s on 4 vCPUs (AMD EPYC).", "r²SCAN+U single point, 82 runs (spin-polarised): from 8 s (54 atoms, 6 k-points) to 43 s (90 atoms, 2×2×2 k-mesh) on 16 vCPUs (AMD EPYC), summing to 28 min.", "PBEsol+U single point (18 atoms, 48 k-points, spin-polarised): 9 s on 4 vCPUs (AMD EPYC).", "PBEsol+U single point (18 atoms, 256 k-points, spin-polarised): 12 s on 16 vCPUs (AMD EPYC).", "PBEsol+U relaxation (18 atoms, 48 k-points, spin-polarised, 7 steps): 9 s on 16 vCPUs (AMD EPYC).", "PBEsol+U single point with band energies, 2 runs (18 atoms, 256 k-points, spin-polarised): 16 s (bands at 44 k-points) and 18 s (bands at 72 k-points) on 16 vCPUs (AMD EPYC).", "PBEsol+U DFPT permittivity and Born charges with their ground state (18 atoms, 75 k-points, further k-points of its own for the field's response, spin-polarised): 37 s on 16 vCPUs (AMD EPYC).", "phono3py and FourPhonon, phonon Boltzmann transport with three-phonon scattering and randomly sampled four-phonon processes, after a fit of force constants to given forces (18 atoms, 405 three-phonon q-points): 5.1 min on 16 vCPUs (AMD EPYC).", "Together these used 9.4 vCPU-hours."]}}